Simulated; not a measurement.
{"formula": "RbCa2Nb3O10", "space_group": "P4/mmm", "property": "Seebeck coefficient against doping and temperature", "of": {"carriers": "holes"}, "method": {"name": "Boltzmann equation at a constant relaxation time, on HSE06's bands with spin–orbit coupling, as our own script fitted them to its levels and r²SCAN's", "program": "The DFT code and BoltzTraP2 26.3.1", "known_error": "In our only tests with gaps over 1 eV in r²SCAN, on three oxides and TiCoSb, whose gaps reach 2.2 eV, it fell short of all 14 measured coefficients, typically by a third. Our checks add no k-points between the lines that a note describes, so a value can occasionally be off by several times what they show, above all where many bands cross near an edge, as in a supercell."}, "notes": ["Each mass is that of one parabolic band with as many holes and the same conductivity or Seebeck coefficient.", "While one sign of carrier conducts, the coefficient depends on how the relaxation time changes with energy, and not on its length. The second set of values has scattering in proportion to the density of states, which in doped crystals missed measurements by more, nearly always falling short, and sometimes had the wrong sign.", "Doping only moves the Fermi level in the static crystal's bands, which is crude at 10²¹ per cm³. Phonon drag and polarons are left out, and whether the crystal can be so doped or so heated isn't calculated.", "The remaining notes are on the crystal's structure and ground state.", "A real form can lie above another if it is made at high pressure or temperature. DFT can also misrank two forms, as r²SCAN puts rutile above anatase, and hcp Co above bcc.", "The gap in r²SCAN is typically 20 to 30% too narrow, by our tests."], "caution": "Some of these results are doubtful; see the notes after them.", "values": {"net_doping_per_cm3": [1e+18, 1e+19, 1e+20, 1e+21], "seebeck_coefficient_microvolt_per_K": {"300 K": [745, 547, 348, 150], "600 K": [789, 591, 392, 189], "900 K": [810, 611, 413, 210]}, "seebeck_coefficient_with_scattering_by_density_of_states_microvolt_per_K": {"300 K": [756, 558, 362, 183], "600 K": [828, 629, 431, 230], "900 K": [840, 642, 443, 237]}, "seebeck_coefficient_by_axis_microvolt_per_K": {"a": {"300 K": [745, 547, 348, 150], "600 K": [789, 591, 392, 190], "900 K": [809, 611, 412, 209]}, "c": {"300 K": [null, null, null, null], "600 K": [null, null, null, null], "900 K": [null, null, null, null]}}, "conductivity_over_relaxation_time_1e18_per_ohm_m_s": {"300 K": [0.0083, 0.083, 0.84, 8.4], "600 K": [0.0085, 0.085, 0.85, 8.5], "900 K": [0.0085, 0.085, 0.85, 8.5]}, "conductivity_over_relaxation_time_by_axis_1e18_per_ohm_m_s": {"a": {"300 K": [0.012, 0.12, 1.2, 13], "600 K": [0.013, 0.13, 1.3, 13], "900 K": [0.013, 0.13, 1.3, 13]}, "c": {"300 K": [null, null, null, null], "600 K": [null, null, null, null], "900 K": [null, null, null, null]}}, "fermi_level_below_the_valence_band_top_eV": {"300 K": [-0.16, -0.1, -0.04, 0.03], "600 K": [-0.37, -0.25, -0.13, 0.01], "900 K": [-0.58, -0.4, -0.22, -0.02]}, "conductivity_mass_in_electron_masses": {"300 K": [3.4, 3.4, 3.4, 3.3], "600 K": [3.3, 3.3, 3.3, 3.3], "900 K": [3.3, 3.3, 3.3, 3.3]}, "seebeck_mass_in_electron_masses": {"300 K": [7.0, 7.0, 6.9, 6.1], "600 K": [4.9, 4.9, 4.9, 4.4], "900 K": [3.9, 3.9, 3.8, 3.5]}, "highest_power_factor_over_relaxation_time_1e10_W_per_m_K2_s": {"300 K": 19, "600 K": 31, "900 K": 38}, "doping_at_that_power_factor_per_cm3": {"300 K": 8e+20, "600 K": 1e+21, "900 K": 1e+21}, "seebeck_coefficient_at_that_power_factor_microvolt_per_K": {"300 K": 173, "600 K": 189, "900 K": 210}, "gap_of_these_bands_eV": 3.01}, "structure": {"cell": {"a": 3.907, "c": 15.058}, "sites": [["Rb", "1a", 0, 0, 0], ["Ca", "2g", 0, 0, 0.3506], ["Nb", "1d", 0.5, 0.5, 0.5], ["Nb", "2h", 0.5, 0.5, 0.2179], ["O", "2e", 0, 0.5, 0.5], ["O", "2h", 0.5, 0.5, 0.1005], ["O", "2h", 0.5, 0.5, 0.3708], ["O", "4i", 0, 0.5, 0.2464]], "relaxed_in": "r²SCAN", "starting_structure": "a calculated one from the Materials Project"}, "ground_state": {"method": "r²SCAN", "program": "dft", "energy_above_hull_meV_per_atom": 46, "magnetic_order": "none"}, "notes_on_the_results": {"notes": ["The bands are r²SCAN's, corrected by a fit to HSE06's own levels at 36 k-points. Near the edges the fit misses a point that is left out of it by about 4 meV, on average.", "The bands have a gap of 3.01 eV, against a gap of 2.08 eV in r²SCAN with spin–orbit coupling.", "The sums count the calculated bands' states within 1.2 eV of the band edges, with BoltzTraP2's limit on the Fermi function's argument (fd._FD_XMAX) set to 60. For the second set, our script finds the mean squared velocity at each energy in bins of 0.005 meV, on up to eight randomly shifted k-meshes.", "BoltzTraP2 interpolated the bands from 504 k-points that symmetry leaves distinct, and misses further points near the edges by about 1 meV. The crystal's lattice planes lie up to 15.1 Å apart, so each k-point near a band edge was put on a line of 16 across the zone, at right angles to those planes. As a check, the sums were repeated with lines of half as many, and with a Fourier series that is smoother from one line to the next, each time with other random shifts. That changes the given tables of Seebeck coefficients and conductivities by 3% or less, with a coefficient's size taken as at least 86 μV/K and at most 500. The values along an axis are null wherever it conducts under 2% as well as the best, since the fit's errors of a few meV can exceed the bands' own dispersion along it.", "The values without an axis are for grains of all orientations side by side. It can conduct under 5% as well along c as it does at best, so the coefficient there is of little use.", "The highest power factor is sought among the dopings of 10¹⁷ to 10²¹ per cm³ that give the coefficient the carriers' own sign, and leave the Fermi level within 0.5 eV of the gap. At 600 and 900 K it is still rising at one of those limits.", "The remaining notes are on the crystal's structure and ground state.", "The crystal lies 46 meV per atom above another structure of this formula, one from OQMD in space group Pc."]}, "run_times": {"this_property": ["r²SCAN+SOC single point with band energies, 5 runs (16 atoms, 36 k-points): from 9 s (bands at 6 k-points) to 27 s (bands at 62 k-points) on 16 vCPUs, summing to 97 s.", "Gaussian-process model of a hybrid's correction to the bands, 3 runs: 1 to 2 s each on 4 vCPUs (Intel Xeon), summing to 4 s.", "HSE06+SOC single point with band energies, 2 runs (16 atoms, 18 k-points, light settings): 58 s (bands at 12 k-points) and 94 s (bands at 18 k-points) on 16 vCPUs (AMD EPYC).", "r²SCAN+SOC single point with band energies, 4 runs (16 atoms, 36 k-points): from 55 s to 98 s (both of those: bands at 90 k-points) on 16 vCPUs (Intel Xeon), summing to 4.8 min.", "BoltzTraP2, band interpolation and Boltzmann transport, 3 runs (16 atoms, 11 bands): from 13 s (276 irreducible k-points) to 26 s (504 irreducible k-points) on 4 vCPUs (AMD EPYC), summing to 59 s.", "Together these used 2.5 vCPU-hours."]}}